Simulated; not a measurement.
{"formula": "La2IrZn7", "space_group": "P-4m2", "property": "Bader charges", "method": {"name": "r²SCAN, with Bader's analysis of the density", "program": "our DFT code", "known_error": "In our tests on over 100 crystals, our DFT code's and VASP's mean charges of an element differed by 0.01 e in the median, and by about 0.3 e at most, in perchlorates, where our DFT code's match a calculation with all the electrons."}, "notes": ["Sites are numbered by element in the order of the structure's list, and are given only where an element's atoms differ by 0.05 e or more.", "A Bader charge is not an oxidation state: in a salt it's usually smaller, and in an alloy it also counts how the atoms share the space.", "Our own script averages the atoms' charges, and gives any maximum of the density on a bond between two like atoms of a non-metal or metalloid to those atoms.", "Electrons between the atoms, as in an electride, count as an atom's unless the density has a maximum there.", "The values leave out spin–orbit coupling."], "structure": {"cell": {"a": 4.306, "c": 10.289}, "sites": [["La", "2g", 0, 0.5, 0.2402], ["Ir", "1a", 0, 0, 0], ["Zn", "1b", 0.5, 0.5, 0], ["Zn", "1c", 0.5, 0.5, 0.5], ["Zn", "1d", 0, 0, 0.5], ["Zn", "2g", 0, 0.5, 0.6288], ["Zn", "2g", 0, 0.5, 0.8723]], "relaxed_in": "r²SCAN", "starting_structure": "a calculated one from the Alexandria database"}, "values": {"mean_charges_e": {"La": 1.52, "Ir": -1.25, "Zn": -0.26}, "charges_of_unlike_sites_e": {"Zn1": -0.06, "Zn2": -0.25, "Zn3": -0.29, "Zn4": -0.45, "Zn5": -0.15}, "mean_basin_volumes_Å3": {"La": 22.6, "Ir": 24.3, "Zn": 17.3}}, "ground_state": {"method": "r²SCAN", "program": "our DFT code", "energy_above_hull_meV_per_atom": 60, "magnetic_order": "none"}, "run_times": {"this_property": ["Our DFT code, r²SCAN single point with Bader charges (10 atoms, 486 k-points): 51 s on 4 vCPUs (AMD EPYC)."]}}